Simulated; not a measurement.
{"material": "amorphous Si₈₁Sr₁₉ oxynitride with 57% N", "family": "silicate glasses and oxynitrides", "design": {"base": "Si", "second": "Sr", "second_percent": 19, "third": null, "third_percent": 0, "fourth": null, "fourth_percent": 0, "nitrogen": 57}, "nominal_atomic_percent": {"N": 33.33, "O": 25.15, "Si": 33.63, "Sr": 7.89}, "method": "The learned potential PET-MAD-S 1.6 cooled 6 melts of about 101 atoms (starting temperature 3900 to 4300 K) at 85 to 94 K/ps, with its pressure corrected to DFT's, to 45% of their starting temperature, and then to 300 K in a few ps. r²SCAN+rVV10 then relaxed each glass's atoms and volume at 0 K. Springs kept the hot anions from pairing. So fast a quench leaves more disorder than a real glass has, and the composition may really crystallise or unmix. VASP then calculated the cells in r²SCAN+rVV10 at one k-point, without spin. A cell counts as relaxed if no force is over 0.15 eV/Å. A learned potential proposes how the ions follow a strain or a field, and directions in which it slides are pinned. That can leave one cell's modulus a fifth too high. The moduli are Voigt's averages, an upper bound. Neighbours are counted within 1.32 times the cation's usual distance to its three nearest anions, and their means are over the cations. The mean bond length averages each kind of bond's median. The formation energy is from the elements' crystals and molecules, whose runs had their own cutoff and k-meshes, with no correction. The electrons' responses are plain r²SCAN's. The spectrum is of independent electrons on a finer mesh, with the empty bands raised by HSE06's shift. Tauc's line is fitted where α is 30,000 to 200,000 per cm, and no gap is given where it ends well below the cells' lowest transitions. The index is at 633 nm, from ε∞ in a finite field, with that spectrum's dispersion.", "check_against_measurements": {"summary": "Against measurements on dense films and bulk glasses of oxides and oxynitrides, this method's mean error, and its root-mean-square error in a change, were: density 1% low and 5% (45 cases); Young's modulus 18% low and 21% (29 cases); index 1% high and 3% (34 cases); dielectric constant κ 3% low and 37% (76 cases); Tauc gap 13% low and 23% (31 cases, and 1 with no value). Over amorphous materials of all sorts, they were 1% high and 2% for 50 bond lengths, and 1% high and 13% for 53 coordination numbers. No formation energy or thermal conductivity was compared.", "properties": {"density": {"bar": "met", "least_change_taken_as_resolved": "12%"}, "Young's modulus": {"bar": "missed, with an error in a change of 21% (23% among films), against a bar of 11% and 64% for predicting no change", "least_change_taken_as_resolved": "26%"}, "refractive index": {"bar": "missed, with an error in a change of 4.1% among films, against a bar of 3.5% and 19% for predicting no change", "least_change_taken_as_resolved": "7%"}, "dielectric constant κ": {"bar": "missed, with an error in a change of 37% (45% among films), against a bar of 15% and 90% for predicting no change", "least_change_taken_as_resolved": "45%"}, "Tauc gap": {"bar": "missed, with an error in a change of 23%, against a bar of 9% and 39% for predicting no change", "least_change_taken_as_resolved": "26%"}, "mean bond length": {"bar": "missed, with an error in a change of 2.7% among films, against a bar of 2% and 22% for predicting no change", "least_change_taken_as_resolved": "4%"}, "mean coordination number": {"bar": "missed, with an error in a change of 13% (15% among films), against a bar of 10% and 69% for predicting no change", "least_change_taken_as_resolved": "17%"}}}, "density_g_per_cm3": {"mean": 3.142, "standard_error": 0.023, "cells": 6}, "youngs_modulus_gpa": {"mean": 125.017, "standard_error": 6.824, "cells": 6}, "refractive_index": {"mean": 1.811, "standard_error": 0.008, "cells": 4}, "static_dielectric_constant": {"mean": 8.553, "standard_error": 0.343, "cells": 4}, "tauc_gap_ev": {"mean": 5.004, "standard_error": 0.1, "cells": 4}, "mean_coordination": {"mean": 4.552, "standard_error": 0.027, "cells": 6}, "mean_bond_length_angstrom": {"mean": 1.991, "standard_error": 0.008, "cells": 6}, "formation_energy_ev_per_atom": {"mean": -1.93, "standard_error": 0.009, "cells": 6}, "reuss_lower_bound_on_youngs_modulus_gpa": 116.648, "neighbours": {"N": {"Si": {"number": 2.624, "median_distance_angstrom": 1.724}, "Sr": {"number": 0.851, "median_distance_angstrom": 2.725}}, "O": {"Si": {"number": 1.869, "median_distance_angstrom": 1.656}, "Sr": {"number": 1.039, "median_distance_angstrom": 2.691}}, "Si": {"N": {"number": 2.598, "median_distance_angstrom": 1.724}, "O": {"number": 1.402, "median_distance_angstrom": 1.656}}, "Sr": {"N": {"number": 3.583, "median_distance_angstrom": 2.725}, "O": {"number": 3.312, "median_distance_angstrom": 2.691}}}, "spectrum": {"note": "Near and below the gap it includes the defect states that so fast a quench leaves.", "photon_energy_ev": [4.0, 4.5, 5.0, 5.5, 6.0, 6.5, 7.0, 7.5, 8.0], "epsilon_2": [0.001, 0.011, 0.063, 0.151, 0.394, 0.796, 1.274, 1.801, 2.339]}, "notes_on_the_results": {"remarks": ["HSE06's highest filled and lowest empty levels at Γ, which may be a defect's, lie 3.92, 4.43, 4.59, 4.43 eV apart in the cells. It puts the six levels on each side of the gap 0.93 eV further apart, on average, than r²SCAN does.", "Tauc's line is fitted to the cells' mean r²SCAN spectrum of independent electrons, raised by that much, where α is 30,000 to 200,000 cm⁻¹. α first reaches 10,000 cm⁻¹ at 5.25 eV and 100,000 cm⁻¹ at 6.35 eV.", "The cells' own indices are 1.826, 1.825, 1.796, 1.796, and those cells' mean density is 3.158 g/cm³."]}, "run_times": ["melt and quench on the learned potential PET-MAD-S 1.6 (with VASP's single points, to correct its pressure), 6 runs (99 to 104 atoms): 3,051 to 7,022 s each on 4 vCPUs (AMD EPYC, Intel Xeon).", "r²SCAN+rVV10 relaxation in VASP, 6 runs (99 to 104 atoms): 342 to 1,326 s each on 16 vCPUs (AMD EPYC, Intel Xeon).", "r²SCAN response to a field in VASP, 4 runs (101 to 104 atoms): 1,096 to 1,746 s each on 16 vCPUs (AMD EPYC).", "r²SCAN+rVV10 force constants in VASP, 4 runs (101 to 104 atoms): 495 to 1,150 s each on 16 vCPUs (AMD EPYC, Intel Xeon).", "r²SCAN+rVV10 elastic constants in VASP, 6 runs (99 to 104 atoms): 673 to 1,280 s each on 16 vCPUs (AMD EPYC, Intel Xeon).", "HSE06 levels in VASP, 4 runs (101 to 104 atoms): 154 to 221 s each on 16 vCPUs (AMD EPYC).", "r²SCAN optical spectrum in VASP, 4 runs (101 to 104 atoms): 365 to 647 s each on 16 vCPUs (AMD EPYC, Intel Xeon)."]}